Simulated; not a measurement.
{"formula": "GdTi0.75Sc0.25O3", "space_group": "Pnma", "property": "random alloy", "of": {"alloy": "GdTi1-xScxO3", "x": 0.25}, "method": {"name": "r²SCAN+U (U = 1.4 eV on Ti) on a special quasirandom cell of 80 atoms, at 0 K and without the entropy of mixing; the gap is HSE06's without spin–orbit coupling, from that cell's highest filled level to its lowest empty one", "program": "The DFT code, and icet 4.0 for the arrangement", "known_error": "In our tests on seven magnetic oxides of Ti or V, HSE06's gap was 0.9 to 2.2 eV wider than the measured one."}, "notes": ["The gap is that of one small arrangement, whose outermost levels may lie on a few atoms, so it can differ in a larger cell.", "In our tests two codes' mixing energies differed by up to 1.3 meV per atom, which here would be 0.03 eV in the interaction parameter.", "r²SCAN+U can choose the wrong magnetic order for an end member, or give one to a crystal that really has none.", "The cell holds only 4 Sc atoms, so it is a rough stand-in for a random alloy.", "The distances are means over each shared site's 6 nearest atoms."], "structure": {"cell": {"a": 5.744, "b": 7.725, "c": 5.419}, "sites": [["Gd", "4c", 0.0704, 0.25, 0.4793], [{"Ti": 0.75, "Sc": 0.25}, "4a", 0, 0, 0], ["O", "4c", 0.4614, 0.25, 0.6171], ["O", "8d", 0.1927, 0.5574, 0.6934]], "relaxed_in": "r²SCAN+U", "starting_structure": "one between the relaxed GdTiO3 and GdScO3, both begun in the structure of GdTiO3, which is a calculated one from the Materials Project"}, "values": {"band_gap_eV": 2.25, "mixing_energy_meV_per_atom": 3.2, "interaction_parameter_eV_per_shared_site": 0.085, "formation_energy_eV_per_atom": -3.631, "net_spin_moment_μB_per_atom": 1.25, "mean_sizes_of_spin_moments_in_atomic_spheres_μB": {"Gd": 6.83, "Ti": 0.66}, "density_g_per_cm3": 6.97, "volume_Å3_per_atom": 12.02, "volume_above_vegards_law_percent": 0.0, "mean_nearest_neighbour_distances_Å": {"Ti–O": 2.05, "Sc–O": 2.09}}, "ground_state": {"method": "r²SCAN+U", "program": "dft", "energy_above_hull_meV_per_atom": 3}, "notes_on_the_results": {"notes": ["The cell's spins were started in the ferrimagnetic order that was found for GdTiO3, with its ions' orbitals filled as in the end members. Another cell, which was started in GdScO3's order, gave a mixing energy of 6.7 meV per atom, at x = 0.25. No other start was tried, so a lower state may exist, and a real alloy's spins may be disordered. The mixing energy is taken from each end member's own lowest state, which for GdScO3 is antiferromagnetic.", "Of its spins, 12 of the 12 on Ti ended against the net moment, and none had turned over.", "The structure is the supercell's average, in GdTiO3's symmetry, and the atoms lie up to 0.09 Å from its sites. A learned potential took the relaxation's first steps, and DFT finished it.", "The formation energy is relative to ferromagnetic hcp Gd, Ti's fitted energy, hcp Sc (ferromagnetic in r²SCAN, unlike the real metal; the moments lower that metal by about 40 meV per Sc atom) and O₂'s fitted energy."]}, "run_times": {"this_property": ["r²SCAN+U single point, 27 runs (20 atoms, spin-polarised): from 12 s (24 k-points, light settings) to 42 s (180 k-points) on 4 vCPUs, summing to 11 min.", "r²SCAN+U single point, 18 runs (spin-polarised): from 9 s to 32 s (both of those: 20 atoms, 36 k-points, light settings) on 16 vCPUs, summing to 5.0 min.", "r²SCAN+U search for the lowest filling of the orbitals, 2 runs (20 atoms, 18 k-points, spin-polarised, light settings): 18 s to 3.8 min each on 4 vCPUs.", "r²SCAN+U relaxation, 2 runs (20 atoms, spin-polarised): 14 s (36 k-points, 6 steps) and 60 s (90 k-points, 8 steps) on 16 vCPUs.", "r²SCAN+U single point with band energies, 3 runs (20 atoms, 180 k-points, spin-polarised): from 13 s (bands at 10 k-points) to 26 s (bands at 73 k-points) on 16 vCPUs (AMD EPYC), summing to 56 s.", "The learned potential PET-OMat, first guess at the structure, which DFT may not use (20 atoms): 9 s on 4 vCPUs (AMD EPYC).", "r²SCAN single point, 11 runs (20 atoms, spin-polarised): from 20 s (36 k-points) to 31 s (36 k-points, light settings) on 4 vCPUs, summing to 4.8 min.", "r²SCAN single point, 12 runs (spin-polarised): from 14 s (40 atoms, 24 k-points, light settings) to 38 s (20 atoms, 150 k-points) on 16 vCPUs (Intel Xeon), summing to 4.7 min.", "r²SCAN relaxation (20 atoms, 36 k-points, spin-polarised, 6 steps): 20 s on 16 vCPUs (Intel Xeon).", "r²SCAN single point with band energies, 2 runs (20 atoms, 150 k-points, spin-polarised): 31 s (bands at 4 k-points) and 35 s (bands at 70 k-points) on 16 vCPUs (Intel Xeon).", "The learned potential PET-OMat, relaxations of the shaken end members, with the choice of their supercell (80 atoms): 32 s on 4 vCPUs (AMD EPYC).", "icet and the learned potential PET-OMat, search for a special quasirandom structure, and its relaxation to start DFT from (80 atoms): 33 s on 4 vCPUs (AMD EPYC).", "r²SCAN+U relaxation, 2 runs (80 atoms, 12 k-points, spin-polarised, 6 steps): 4.2 to 5.2 min each on 16 vCPUs (Intel Xeon).", "r²SCAN+U single point, 2 runs (80 atoms, 48 k-points, spin-polarised): 5.2 to 8.7 min each on 16 vCPUs.", "r²SCAN+U single point with band energies, 2 runs (80 atoms, 48 k-points, spin-polarised): 6.0 min (bands at 36 k-points) and 15 min (bands at 22 k-points) on 16 vCPUs.", "HSE06 single point with band energies (80 atoms, 8 k-points, bands at 1 k-point, spin-polarised): 5.5 min on 32 vCPUs (AMD EPYC).", "Together these used 20 vCPU-hours.", "Its runs, timed or not, include those on its pure end members."]}}